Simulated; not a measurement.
{"formula": "PtCr2O8", "space_group": "C2/m", "property": "Seebeck coefficient against doping and temperature", "of": {"carriers": "electrons"}, "method": {"name": "Boltzmann equation at a constant relaxation time, on HSE06's bands with spin–orbit coupling, as our own script fitted them to its levels and r²SCAN's", "program": "The DFT code and BoltzTraP2 26.3.1", "known_error": "In our only tests with gaps over 1 eV in r²SCAN, on three oxides and TiCoSb, whose gaps reach 2.2 eV, it fell short of all 14 measured coefficients, typically by a third."}, "notes": ["BoltzTraP2 interpolated the bands from 359 k-points that symmetry leaves distinct, and misses further points near the edges by about 1 meV.", "Each mass is that of one parabolic band with as many electrons and the same conductivity or Seebeck coefficient.", "The values without an axis are for grains of all orientations side by side. In so low a symmetry the axes are the conductivity's principal ones, which are found anew at each doping and temperature.", "While one sign of carrier conducts, the coefficient depends on how the relaxation time changes with energy, and not on its length. The second set of values has scattering in proportion to the density of states, which in doped crystals missed measurements by more, nearly always falling short, and sometimes had the wrong sign.", "The highest power factor is sought among the dopings of 10¹⁷ to 10²¹ per cm³ that give the coefficient the carriers' own sign, and leave the Fermi level within 0.5 eV of the gap.", "Doping only moves the Fermi level in the static crystal's bands, which is crude at 10²¹ per cm³. Phonon drag and polarons are left out, and whether the crystal can be so doped or so heated isn't calculated."], "caution": "The crystal's structure or ground state is in some doubt; see the notes after the results.", "structure": {"cell": {"a": 8.384, "b": 5.516, "c": 5.968, "beta": 88.48}, "sites": [["Pt", "2a", 0, 0, 0], ["Cr", "4i", 0.3583, 0, 0.2491], ["O", "4i", 0.2307, 0, 0.04], ["O", "4i", 0.2732, 0, 0.4844], ["O", "8j", 0.0238, 0.251, 0.7658]], "relaxed_in": "r²SCAN+rVV10", "starting_structure": "a calculated one, made by putting other elements into a structure from the Materials Project or the Crystallography Open Database and relaxing it with the learned potential PET-OMat"}, "values": {"net_doping_per_cm3": [1e+18, 1e+19, 1e+20, 1e+21], "seebeck_coefficient_microvolt_per_K": {"300 K": [-602, -405, -217, -79], "600 K": [-701, -503, -308, -130], "900 K": [-747, -549, -352, -161]}, "seebeck_coefficient_with_scattering_by_density_of_states_microvolt_per_K": {"300 K": [-536, -340, -156, -39], "600 K": [-637, -439, -246, -90], "900 K": [-694, -496, -300, -122]}, "seebeck_coefficient_by_axis_microvolt_per_K": {"best conducting": {"300 K": [-610, -413, -225, -91], "600 K": [-715, -517, -322, -143], "900 K": [-760, -561, -364, -171]}, "second": {"300 K": [-596, -399, -210, -67], "600 K": [-687, -489, -293, -115], "900 K": [-733, -535, -338, -149]}, "third": {"300 K": [-587, -390, -199, -40], "600 K": [-661, -463, -266, -78], "900 K": [-701, -502, -304, -111]}}, "conductivity_over_relaxation_time_1e18_per_ohm_m_s": {"300 K": [0.022, 0.22, 2.1, 18], "600 K": [0.019, 0.19, 1.8, 16], "900 K": [0.016, 0.16, 1.6, 14]}, "conductivity_over_relaxation_time_by_axis_1e18_per_ohm_m_s": {"best conducting": {"300 K": [0.034, 0.34, 3.4, 32], "600 K": [0.032, 0.32, 3.2, 30], "900 K": [0.029, 0.29, 2.9, 27]}, "second": {"300 K": [0.025, 0.24, 2.4, 18], "600 K": [0.019, 0.19, 1.9, 15], "900 K": [0.015, 0.15, 1.5, 13]}, "third": {"300 K": [0.0067, 0.067, 0.63, 3.9], "600 K": [0.0046, 0.046, 0.44, 2.9], "900 K": [0.0032, 0.032, 0.31, 2.2]}}, "fermi_level_above_the_conduction_band_bottom_eV": {"300 K": [-0.12, -0.06, 0.01, 0.13], "600 K": [-0.29, -0.17, -0.05, 0.11], "900 K": [-0.5, -0.32, -0.14, 0.08]}, "conductivity_mass_in_electron_masses": {"300 K": [1.3, 1.3, 1.3, 1.6], "600 K": [1.5, 1.5, 1.5, 1.7], "900 K": [1.8, 1.8, 1.8, 2.0]}, "seebeck_mass_in_electron_masses": {"300 K": [2.3, 2.3, 2.4, 2.8], "600 K": [2.5, 2.5, 2.5, 2.5], "900 K": [2.4, 2.4, 2.4, 2.3]}, "highest_power_factor_over_relaxation_time_1e10_W_per_m_K2_s": {"300 K": 12, "600 K": 29, "900 K": 37}, "doping_at_that_power_factor_per_cm3": {"300 K": 4e+20, "600 K": 7e+20, "900 K": 8e+20}, "seebeck_coefficient_at_that_power_factor_microvolt_per_K": {"300 K": -118, "600 K": -158, "900 K": -176}, "gap_of_these_bands_eV": 2.12}, "ground_state": {"method": "r²SCAN+rVV10", "program": "dft", "energy_above_hull_meV_per_atom": 27, "magnetic_order": "none"}, "notes_on_the_results": {"notes": ["The bands are r²SCAN's, corrected by a fit to HSE06's own levels at 45 k-points. Near the edges the fit misses a point that is left out of it by about 3 meV, on average.", "The bands have a gap of 2.12 eV, against a gap of 1.01 eV in r²SCAN with spin–orbit coupling.", "Within 0.3 eV of their bottom, the conduction bands have minima at a point near k = (0.45, 0, 0.17) (2 valleys). Here k is in the reciprocal axes of the conventional cell. Valleys with a barrier of under 15 meV between them count as one.", "The remaining notes are on the crystal's structure and ground state.", "In our tests on compounds of Rh, Ir, Pd, Pt or Au with oxygen or a halogen, so narrow a gap in r²SCAN+rVV10 was typically 45 to 65% narrower than HSE06's, which may itself be too wide."]}, "run_times": {"this_property": ["r²SCAN single point, 2 runs (11 atoms): 7 s (64 k-points) and 12 s (300 k-points) on 4 vCPUs (AMD EPYC).", "r²SCAN single point with band energies, 2 runs (11 atoms, 64 k-points): 6 s (bands at 27 k-points) and 9 s (bands at 115 k-points) on 4 vCPUs (AMD EPYC).", "r²SCAN+SOC single point with band energies, 7 runs (11 atoms, 64 k-points): from 7 s (bands at 13 k-points) to 18 s (bands at 101 k-points) on 16 vCPUs (AMD EPYC), summing to 94 s.", "Gaussian-process model of a hybrid's correction to the bands, 3 runs: 1 s each on 4 vCPUs (AMD EPYC), summing to 3 s.", "HSE06+SOC single point with band energies, 2 runs (11 atoms, 36 k-points, light settings): 63 s (bands at 18 k-points) and 75 s (bands at 14 k-points) on 16 vCPUs (AMD EPYC).", "BoltzTraP2, band interpolation and Boltzmann transport (11 atoms, 7 bands, 359 irreducible k-points): 7 s on 4 vCPUs (AMD EPYC).", "BoltzTraP2, band interpolation and search for valleys (11 atoms, 7 bands, 359 irreducible k-points): 4 s on 4 vCPUs (AMD EPYC).", "Together these used 65 vCPU-minutes."]}}